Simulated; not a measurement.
{"series": "Rh(cod)(Cp)* + O* → Rh(cyclo[CH2CH2CHCHCH2CHCHCH])(Cp)* + OH* (cod is 1,5-cyclooctadiene, C8H12) (Cp is cyclopentadienyl, C5H5) on Rh(111)", "what_changes": "the layer that covers the face", "about": "These values are gathered from the members' own records, and the series may have further members that aren't given here. A pair of members is compared in the methods that have both. The methods disagree on it if two put it in opposite orders, each by more than any stated margin, and it's otherwise too close to tell if one is within that margin. Signs are counted likewise. A percentage is null where the mean size is within the margin. Agreement between methods doesn't show that they're right.", "quantities": [{"quantity": "the top above the reactants, in eV", "methods_and_checks": ["Plane-wave PAW DFT. rev-vdW-DF2 made the structures and vibrations, from starts that learned potentials proposed, and r²SCAN+rVV10, optB88-vdW and RPBE are single points on those structures. optB88-vdW is close kin to rev-vdW-DF2, so their agreement shows little. RPBE has no dispersion, so it binds large fragments too weakly, to the slab and to each other. A star marks what is adsorbed. Energies are electronic, with no zero-point energy unless they say so. PET-MAD ran with D3 dispersion. A covered cell keeps its whole layer, and no barrier to getting through that is counted. Against 15 barriers of small molecules on Ru, Rh, Ir and NiAl, derived from measurements (three are those of functionals that match molecular beams, one of them RPBE), the mean absolute error was 0.41 eV (46% of the mean size) in rev-vdW-DF2, 0.50 (55%) in r²SCAN+rVV10, 0.35 (39%) in optB88-vdW and 0.16 (18%) in RPBE. On average rev-vdW-DF2 put the 7 from the gas 0.56 eV (77%) too low, the 5 splittings on the surface 0.29 eV (31%) too low and the 3 recombinations 0.28 eV (22%) too high. In rev-vdW-DF2, 29 differences between them of over 0.2 eV (0.87 on average) were 58% off, and 86% had the right sign. So rev-vdW-DF2 missed our pass mark (0.2 eV and 25%, with differences under 50% off and 85% right in sign). RPBE met it. Trends between faces are barely tested. No measured case had a halogen, a precursor or a large ligand, or was on Mo or a silicide. That check is of clean faces. Among spectators only two values were checked, water's binding among O on Ru and CO's barrier to burning among O on Rh (with 0.44 of a layer, against the measured 0.5), and the mean absolute error was 0.18 eV (20% of the mean size) in rev-vdW-DF2, 0.33 (37%) in r²SCAN+rVV10, 0.18 (21%) in optB88-vdW and 0.27 (30%) in RPBE. These are too few for a pass."], "members": [{"member": "none", "rev-vdW-DF2": 1.38, "r²SCAN+rVV10": 1.43, "optB88-vdW": 1.36, "RPBE": 1.73}, {"member": "O*, 8 in the cell, or 5.1 a nm²", "rev-vdW-DF2": 1.39, "r²SCAN+rVV10": 1.56, "optB88-vdW": 1.28, "RPBE": 1.32}, {"member": "O*, 12 in the cell, or 7.6 a nm²", "note": "Its own record lists doubts. ", "rev-vdW-DF2": 0.91, "r²SCAN+rVV10": 1.11, "optB88-vdW": 0.9, "RPBE": 0.56}], "agreement": {"margin": 0.05, "all methods but RPBE": {"on_each_member's_sign": {"agree": 3, "disagree": 0}, "on_each_pair's_order": {"agree": 2, "disagree": 1}}, "all methods": {"on_each_member's_sign": {"agree": 3, "disagree": 0}, "on_each_pair's_order": {"agree": 2, "disagree": 1}}, "r²SCAN+rVV10 against rev-vdW-DF2": {"on_each_member's_sign": {"agree": 3, "disagree": 0}, "on_each_pair's_order": {"agree": 2, "disagree": 0, "too_close_to_tell": 1}, "mean_difference": 0.14, "mean_absolute_difference_as_percent_of_the_mean_size": 11.4, "mean_absolute_difference_in_changes_between_members_as_percent_of_their_mean_size": 31.3}, "optB88-vdW against rev-vdW-DF2": {"on_each_member's_sign": {"agree": 3, "disagree": 0}, "on_each_pair's_order": {"agree": 2, "disagree": 0, "too_close_to_tell": 1}, "mean_difference": -0.0467, "mean_absolute_difference_as_percent_of_the_mean_size": 3.8, "mean_absolute_difference_in_changes_between_members_as_percent_of_their_mean_size": 20.8}, "RPBE against rev-vdW-DF2": {"on_each_member's_sign": {"agree": 3, "disagree": 0}, "on_each_pair's_order": {"agree": 2, "disagree": 0, "too_close_to_tell": 1}, "mean_difference": -0.0233, "mean_absolute_difference_as_percent_of_the_mean_size": 20.9, "mean_absolute_difference_in_changes_between_members_as_percent_of_their_mean_size": 145.8}}}]}